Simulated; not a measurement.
{"property": "core-level binding energies and their shifts (XPS)", "surface": "bare Cu(111)", "species": "CF3COOH (trifluoroacetic acid), adsorbed whole. 1 of its O is bonded to 1 Cu of the surface.", "structure_from": "r²SCAN+rVV10 in our DFT code relaxed it, after a search with a learned potential. It's the lowest structure found in which the adsorbate stays whole, and its reactions, which may lead lower, weren't searched for. In that functional it lies at -0.59 eV from the clean slab and the free adsorbate.", "series": ["Core levels after adsorption of the carboxylic acids, RCOOH, on bare Cu(111), changing the group R", "Core levels after adsorption of CF3COOH on the close-packed faces of bare metals, changing the metal", "Core levels after adsorption of CF3COOH on the metals, nitrides and oxides that meet in selective deposition, changing the surface"], "slab": "The slab was cut from the bulk crystal, with 4 atomic layers. The lowest 2 are held at the bulk's places. Here its cell has 64 Cu, 2 O, 2 C, 3 F and H in all, on 0.88 nm², which makes 1.14 of the added species per nm².", "definition": "A binding energy is the energy that takes one electron out of that atom's core shell, with the other electrons relaxed and the nuclei held, as in the main line of an X-ray photoelectron spectrum (XPS). It counts from the Fermi level. For a shift from a gas, the clean face's work function is added. A shift is this line less the other, so that a positive one is a higher binding energy. Its initial-state part is the change in the depth of the shell's Kohn–Sham level without a hole, and its final-state part is the rest, which is negative where the hole is better screened. Satellites, multiplets and vibrations are left out.", "method": "Plane-wave PAW DFT in VASP 6.6.1, in r²SCAN, RPBE and PBEsol, all on that one structure, with a cutoff of 450 eV, real-space projectors, Gaussian smearing of 0.15 eV, a shifted 4×4 mesh, and the Coulomb kernel cut off across the vacuum. The PAW files are Cu, O, C, F and H. Each energy is the difference of two self-consistent total energies, with and without the hole (ΔSCF). The hole is spherical and has no spin, and the rest of the core is frozen. The runs have no spin. The electron goes to the Fermi level. Our own classical correction, for a charge and its mirror image with the calculated dipole, takes out the repulsion of the hole's periodic images. Charges are Bader's, from critic2, and count the hole's own. They're only a rough guide to a shift, since a hole makes its atom's basin swell, and the border between two atoms of one element moves easily. So a species' gain of Bader electrons overstates what the hole draws from the slab, most of all where its atom is bonded to the surface. A bond here is a distance within about 0.4 Å of the sum of two covalent radii.", "scale": "The calculation gives only differences, so each functional is made to match one measured line of each element, which no shift depends on: O 1s at 539.9 eV in H2O gas (as given by Ozaki et al., 2016); F 1s at 694.31 eV in HF gas (as given by Beach, 1985); C 1s at 290.84 eV in CH4 gas (as given by Wang and Chong, 2025); Cu 2p3/2 at 932.7 eV from the Fermi level in copper (as given by the X-Ray Data Booklet).", "known_errors": "Our lab check was on faces of metals, clean and with atoms or small molecules. r²SCAN missed 19 measured shifts of the substrate's own top atoms by 0.07 eV on average, or 20% of their mean size (RPBE by 0.06 eV and PBEsol by 0.06 eV), and by 0.1 at most, and had the right sign in 15 of the 15 of 0.2 eV or more. It missed 34 binding energies by 0.20 eV on average, or 0.05% (RPBE by 0.26 eV and PBEsol by 0.27 eV), and by 0.7 at most. In a change of those from one species or surface to another it missed by 0.29 eV, or 23% of the changes' mean size. That met our own marks. It had no case like this one, with such a species on this sort of substrate, so these values' errors may be larger. On the molecules by which we chose the PAW files, r²SCAN's shifts differed on average from those of all-electron PySCF, whose whole core relaxes, by 0.03 eV for O (2%; 8 molecules; 0.05 eV in the final-state part alone), 0.03 eV for F (3%; 8 molecules; 0.01 eV in the final-state part alone), 0.05 eV for C (1%; 10 molecules; 0.03 eV in the final-state part alone) and 0.09 eV for Cu (16%; 3 molecules; 0.10 eV in the final-state part alone). In tests on Al, Cu or Ru, a line moved by 0.02 eV on average and 0.07 at most with the holes twice as far apart, at the same coverage (6 holes, in PBEsol); by 0.01 eV on average and 0.02 at most with a finer k-mesh (6 holes, in PBEsol); by 0.04 eV on average and 0.14 at most with a cutoff of 600 eV and exact projectors (6 holes, in r²SCAN). At the top of a tall species the holes' distance moved one by 0.11 eV. No thicker slab of a metal was tested. No shift of a surface species from a free molecule was checked against measurements, and such a one also has the error of the face's vacuum level. The lines are for this coverage, and include the field of the species in the other cells. In three PBEsol tests outside metals, a quarter of the coverage moved a line by 0.14 to 0.37 eV, or 14 to 27% of the species' change to the vacuum level. A line also depends on its structure: bonds 0.02 Å shorter moved one molecule's Hf 4f by 0.22 eV.", "substrate": {"about": "Its own lines are of a hole in a supercell of 64 atoms of the bulk crystal, at the slab's calculated lattice. The scales' crystals have lattices of their own, so even a pure metal's line can differ a little from the one that sets its scale.", "binding_energy_eV": {"Cu 2p3/2": {"r²SCAN": 932.8, "RPBE": 932.81, "PBEsol": 932.81}}, "clean_face's_work_function_eV": {"r²SCAN": 4.85, "RPBE": 4.61, "PBEsol": 4.92}, "work_function_with_the_species_in_r²SCAN_eV": 4.89}, "lines": [{"line": "O 1s", "atom": "O1", "which_is": "O in CF3COOH, bonded to C, and to Cu of the surface", "atoms_like_it_with_itself": 1, "bond_lengths_ang": {"C": [1.22], "surface Cu": [2.12]}, "height_over_the_clean_face's_outermost_heavy_atom_ang": 2.2, "binding_energy_eV": {"r²SCAN": 532.31, "RPBE": 532.16, "PBEsol": 532.26}, "shifts": [{"from": "free CF3COOH's O bonded to C", "eV": {"r²SCAN": -2.3, "RPBE": -2.51, "PBEsol": -2.3}, "initial-state_part_in_r²SCAN_eV": 1.02, "final-state_part_in_r²SCAN_eV": -3.32}], "in_r²SCAN": {"bader_charge_without_and_with_the_hole_e": [-1.19, -0.74], "species'_gain_of_bader_electrons_with_the_hole": 0.71, "correction_for_the_hole's_images_already_included_eV": 0.0}}, {"line": "F 1s", "atom": "F2", "which_is": "F in CF3COOH, bonded to C", "atoms_like_it_with_itself": 3, "bond_lengths_ang": {"C": [1.34]}, "height_over_the_clean_face's_outermost_heavy_atom_ang": 5.1, "doubt": "With a hole in every cell the work function is under 2 eV, so the species probably draws too many electrons. In one such test, putting the holes twice as far apart cut those by 30%, and the line by 0.11 eV. The hole draws much of an electron from the slab, although it lies over 4 Å above the surface. That state may be weak in a spectrum, whose main line would then lie higher.", "binding_energy_eV": {"r²SCAN": 688.41, "RPBE": 688.27, "PBEsol": 688.23}, "shifts": [{"from": "free CF3COOH's F bonded to C", "eV": {"r²SCAN": -1.31, "RPBE": -1.48, "PBEsol": -1.39}, "initial-state_part_in_r²SCAN_eV": 0.32, "final-state_part_in_r²SCAN_eV": -1.63}], "in_r²SCAN": {"bader_charge_without_and_with_the_hole_e": [-0.65, 0.04], "species'_gain_of_bader_electrons_with_the_hole": 0.67, "correction_for_the_hole's_images_already_included_eV": -0.33}}, {"line": "C 1s", "atom": "C3", "which_is": "C in CF3COOH, bonded to 2 O and C", "atoms_like_it_with_itself": 1, "bond_lengths_ang": {"O": [1.22, 1.3], "C": [1.54]}, "height_over_the_clean_face's_outermost_heavy_atom_ang": 3.1, "binding_energy_eV": {"r²SCAN": 287.81, "RPBE": 287.57, "PBEsol": 287.7}, "shifts": [{"from": "free CF3COOH's C bonded to 2 O and C", "eV": {"r²SCAN": -3.74, "RPBE": -3.83, "PBEsol": -3.62}, "initial-state_part_in_r²SCAN_eV": 0.72, "final-state_part_in_r²SCAN_eV": -4.46}], "in_r²SCAN": {"bader_charge_without_and_with_the_hole_e": [1.71, 0.46], "species'_gain_of_bader_electrons_with_the_hole": 1.0, "correction_for_the_hole's_images_already_included_eV": 0.0}}, {"line": "O 1s", "atom": "O4", "which_is": "O in CF3COOH, bonded to H and C", "atoms_like_it_with_itself": 1, "bond_lengths_ang": {"H": [1.0], "C": [1.3]}, "height_over_the_clean_face's_outermost_heavy_atom_ang": 3.0, "binding_energy_eV": {"r²SCAN": 533.68, "RPBE": 533.56, "PBEsol": 533.56}, "shifts": [{"from": "free CF3COOH's O bonded to H and C", "eV": {"r²SCAN": -2.84, "RPBE": -2.99, "PBEsol": -2.84}, "initial-state_part_in_r²SCAN_eV": 0.41, "final-state_part_in_r²SCAN_eV": -3.25}], "in_r²SCAN": {"bader_charge_without_and_with_the_hole_e": [-1.21, -0.79], "species'_gain_of_bader_electrons_with_the_hole": 0.72, "correction_for_the_hole's_images_already_included_eV": -0.03}}, {"line": "C 1s", "atom": "C5", "which_is": "C in CF3COOH, bonded to 3 F and C", "atoms_like_it_with_itself": 1, "bond_lengths_ang": {"F": [1.33, 1.34, 1.34], "C": [1.54]}, "height_over_the_clean_face's_outermost_heavy_atom_ang": 4.6, "doubt": "The hole draws much of an electron from the slab, although it lies over 4 Å above the surface. That state may be weak in a spectrum, whose main line would then lie higher.", "binding_energy_eV": {"r²SCAN": 292.48, "RPBE": 292.14, "PBEsol": 292.14}, "shifts": [{"from": "free CF3COOH's C bonded to 3 F and C", "eV": {"r²SCAN": -1.8, "RPBE": -1.97, "PBEsol": -1.86}, "initial-state_part_in_r²SCAN_eV": 0.38, "final-state_part_in_r²SCAN_eV": -2.18}], "in_r²SCAN": {"bader_charge_without_and_with_the_hole_e": [1.94, 0.86], "species'_gain_of_bader_electrons_with_the_hole": 0.76, "correction_for_the_hole's_images_already_included_eV": -0.14}}, {"line": "Cu 2p3/2", "atom": "Cu6", "which_is": "surface Cu bonded to 9 Cu, and to O of the species", "atoms_like_it_with_itself": 1, "bond_lengths_ang": {"Cu": "2.53 to 2.57", "species O": [2.12]}, "height_over_the_clean_face's_outermost_heavy_atom_ang": 0.1, "binding_energy_eV": {"r²SCAN": 932.46, "RPBE": 932.47, "PBEsol": 932.47}, "shifts": [{"from": "the substrate's own line", "eV": {"r²SCAN": -0.34, "RPBE": -0.34, "PBEsol": -0.34}, "initial-state_part_in_r²SCAN_eV": -0.31, "final-state_part_in_r²SCAN_eV": -0.03}], "in_r²SCAN": {"bader_charge_without_and_with_the_hole_e": [0.17, 0.67], "correction_for_the_hole's_images_already_included_eV": 0.0}}], "agreement_of_the_functionals": {"shifts_whose_sign_they_agree_on": 6, "shifts_whose_sign_they_disagree_on": 0, "their_mean_span": "0.16 eV, or 8% of the shifts' mean size"}, "clean_face's_top_atoms'_binding_energies_in_r²SCAN_eV": ["Cu bonded to 9 Cu, 0.0 Å deep: 932.48", "Cu bonded to 12 Cu, 2.0 Å deep: 932.77"], "structure": {"about": "In Å, with z along the outward normal. The atoms with lines are numbered, and the rest of the species and the slab's nearest atoms follow.", "cell_ang": [[10.07, 0.0, 0.0], [-5.035, 8.721, 0.0], [0.0, 0.0, 22.0]], "atoms": ["O1 0.00 0.00 0.00", "F2 -0.13 -1.46 2.92", "C3 -0.72 -0.44 0.88", "O4 -1.84 -1.08 0.76", "C5 -0.33 -0.26 2.37", "Cu6 -0.19 -0.10 -2.11", "F -1.31 0.35 3.03", "F 0.78 0.45 2.48", "H -2.07 -1.20 -0.21", "Cu -1.46 -2.29 -2.25", "Cu -2.72 -0.10 -2.25", "Cu 1.08 -2.29 -2.24", "Cu -1.45 2.10 -2.24", "Cu 2.35 -0.10 -2.24", "Cu 1.08 2.11 -2.24", "Cu -1.42 0.62 -4.23", "Cu -0.18 -1.54 -4.23", "Cu 1.07 0.62 -4.23", "Cu -3.96 -2.27 -2.22"]}, "run_times": ["the ground state of a slab in VASP, in PBEsol and then RPBE and then r²SCAN (72 atoms): 1,879 s on 16 vCPUs (AMD EPYC).", "a core hole of a slab in VASP, in PBEsol and then RPBE and then r²SCAN, 6 runs (72 atoms): 2,638 to 4,315 s each on 16 vCPUs (AMD EPYC)."]}